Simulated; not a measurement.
{"formula": "Eu3SbN", "space_group": "Pm-3m", "property": "band gap", "method": {"name": "HSE06, without phonons or spin–orbit coupling", "program": "dft", "known_error": "In our tests HSE06 and r²SCAN disagreed on which magnets are half-metals, as on Co₂MnSi and Co₂FeSi, and we have no test of one spin's gap against measurement."}, "notes": ["HSE06 exaggerates a metal's splitting of the spins, and can make a half-metal of one that really has no such gap, or no moments.", "The calculation keeps the crystal's symmetry, so it could miss a gap that needs orbitals or charges to order, or atoms to pair.", "The remaining notes are on the crystal's structure and ground state.", "r²SCAN can make the volume of a compound of divalent Eu 5% too small."], "caution": "The crystal's structure or ground state is in some doubt; see the notes after the results.", "structure": {"cell": {"a": 4.983}, "sites": [["Eu", "3c", 0, 0.5, 0.5], ["Sb", "1a", 0, 0, 0], ["N", "1b", 0.5, 0.5, 0.5]], "relaxed_in": "r²SCAN+rVV10", "starting_structure": "a calculated one, made by putting other elements into a structure from the Materials Project or the Crystallography Open Database and relaxing it with the learned potential PET-OMat"}, "values": {"band_gap_eV": 0.0, "gap_of_one_spin_eV": 1.21}, "ground_state": {"method": "r²SCAN+rVV10", "program": "dft", "energy_above_hull_meV_per_atom": 0, "band_gap_eV": 0.0, "band_gap_with_spin_orbit_eV": 0.0, "magnetic_order": "ferromagnetic"}, "notes_on_the_results": {"notes": ["It is a half-metal in HSE06: the minority spin has a gap of 1.21 eV, with the Fermi level about 1.1 eV above the gap's lower edge.", "In r²SCAN+rVV10 it isn't a half-metal.", "The remaining notes are on the crystal's structure and ground state.", "Learned potentials relaxed some other structures of this formula and put them higher, and DFT didn't calculate them, so one may still be lower.", "r²SCAN puts europium's filled 4f states too high, which often closes a gap, and then makes its magnetic order unreliable. In that functional the crystal's electrons nearly fill whole bands, so the real one may well be a semiconductor.", "Spin–orbit coupling takes the ground state's density of states at the Fermi level from 0.63 to 1.04 per eV per atom. So large a change may come from a sharp peak, and is then unreliable.", "r²SCAN+rVV10 can choose the wrong magnetic order in a metal."]}, "run_times": {"this_property": ["HSE06 single point with band energies, 2 runs (5 atoms, 128 k-points, bands at 3 k-points, spin-polarised): 21 to 43 s each on 16 vCPUs.", "PBEsol+U single point, 2 runs (5 atoms, 3×3×3 k-mesh, spin-polarised): 7 s each on 4 vCPUs (Intel Xeon).", "PBEsol+U search for the lowest filling of the orbitals (5 atoms, 3×3×3 k-mesh, spin-polarised, light settings): 9 s on 4 vCPUs (Intel Xeon).", "Together these used 19 vCPU-minutes."]}}